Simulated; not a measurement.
{"material": "amorphous Si₅₈B₄₂ oxynitride with 47% N", "nominal_atomic_percent": {"B": 17.15, "N": 27.81, "O": 31.36, "Si": 23.68}, "how_its_cells_were_made": "The learned potential PET-MAD-S 1.6 cooled 6 melts of about 100 atoms (starting temperature 4000 to 4300 K) at 110 to 120 K/ps, with its pressure corrected to DFT's, to 45% of their starting temperature, and then to 300 K in a few ps. VASP, in r²SCAN+rVV10 without spin, then relaxed each glass's atoms and volume at 0 K. Springs kept the hot anions from pairing. So fast a quench leaves more disorder than a real glass has, and the composition may really crystallise or unmix.", "caution": "Some of these results are doubtful; see the notes after them.", "cell": "Number 5 of 6. One cell's values scatter about the glass's.", "atoms_in_the_cell": {"B": 17, "N": 27, "O": 31, "Si": 23}, "structure": {"method": "A learned potential's quench, last relaxed in r²SCAN+rVV10 by our DFT code.", "cubic_cell_side_angstrom": 10.489, "positions_angstrom": {"B": [[1.14, 7.89, 5.85], [6.4, 5.26, 6.07], [7.35, 8.39, 9.08], [2.07, 10.01, 1.98], [8.51, 1.39, 3.51], [5.08, 5.78, 1.87], [5.1, 8.6, 9.76], [9.51, 8.78, 9.61], [0.31, 1.18, 3.46], [2.86, 6.11, 7.63], [8.42, 0.11, 8.13], [2.97, 4.88, 5.25], [8.78, 8.29, 4.37], [0.98, 7.93, 3.13], [1.18, 8.88, 8.25], [5.42, 7.03, 7.9], [1.1, 9.69, 4.11]], "N": [[9.78, 8.68, 0.54], [6.39, 6.02, 7.45], [8.3, 9.47, 9.05], [2.28, 3.46, 0.72], [1.24, 8.31, 4.48], [5.95, 5.64, 0.7], [1.38, 1.52, 9.22], [4.43, 8.86, 0.35], [0.4, 6.86, 2.45], [7.84, 7.11, 9.6], [9.51, 0.66, 2.72], [4.89, 7.05, 2.6], [8.47, 2.82, 3.36], [3.92, 7.12, 7.76], [2.07, 0.58, 1.04], [0.81, 2.42, 2.87], [7.69, 1.15, 4.69], [10.44, 8.23, 8.61], [2.32, 9.44, 9.02], [7.86, 4.45, 9.64], [7.1, 4.09, 5.81], [0.03, 3.55, 9.08], [1.73, 8.66, 6.91], [5.9, 8.24, 8.69], [0.92, 9.29, 2.48], [8.61, 6.26, 1.7], [0.92, 0.47, 4.47]], "O": [[2.99, 5.02, 6.7], [8.83, 6.93, 4.49], [4.28, 9.8, 7.02], [8.78, 8.72, 3.06], [7.45, 0.24, 7.19], [9.64, 3.69, 1.12], [1.66, 6.15, 8.27], [4.12, 8.25, 4.9], [3.17, 9.79, 2.74], [10.33, 5.88, 10.27], [3.93, 1.9, 2.44], [9.26, 5.79, 7.78], [3.95, 1.23, 9.54], [0.4, 6.81, 6.2], [2.72, 3.57, 5.08], [4.38, 0.46, 4.69], [10.04, 4.74, 3.64], [9.48, 0.99, 8.06], [8.78, 9.15, 5.43], [3.15, 5.91, 4.42], [6.12, 2.99, 1.12], [3.97, 2.37, 7.07], [5.84, 2.8, 3.79], [6.85, 8.21, 1.25], [2.79, 3.61, 8.64], [5.59, 10.0, 2.53], [5.36, 3.52, 9.22], [6.33, 9.32, 5.38], [1.06, 2.58, 6.82], [4.51, 4.63, 2.4], [5.65, 6.01, 5.1]], "Si": [[2.58, 3.18, 6.72], [4.52, 6.8, 4.27], [7.78, 5.78, 8.48], [9.71, 9.61, 2.07], [4.16, 2.6, 8.69], [0.13, 6.68, 7.82], [7.27, 2.93, 4.64], [6.33, 4.1, 10.41], [9.53, 4.38, 10.16], [2.04, 2.2, 1.73], [4.77, 9.6, 5.5], [10.03, 6.98, 0.96], [9.47, 6.16, 3.2], [5.14, 3.14, 2.42], [3.23, 8.77, 7.69], [1.6, 3.17, 9.76], [2.48, 0.44, 9.84], [7.6, 10.28, 5.64], [9.9, 3.43, 2.69], [4.34, 0.37, 3.09], [7.3, 6.74, 0.73], [0.2, 2.07, 8.16], [5.34, 8.56, 1.74]]}}, "density": {"method": "The volume that VASP's r²SCAN+rVV10 gave after the learned potential's quench.", "known_error": "It was 4% from the measured density (root mean square) in 45 oxide glasses and dense films.", "g_per_cm3": 2.45}, "thermal_conductivity": {"method": "Calculated by the harmonic theory of Allen and Feldman, in r²SCAN+rVV10 without spin, by our plane-wave PAW DFT code. That relaxed the cell's atoms again at its volume, to 0.003 eV/Å, and found its force constants by perturbation theory, at 500 eV and Γ. They were interpolated to 4×4×4 wavevectors, with the long-ranged forces of the Born charges. A mode's diffusivity sums its couplings to the others by the heat flux, and we gave that sum's delta function a Gaussian's standard deviation of 2 meV, which is four spacings of the lower half of the modes. The modes have Bose–Einstein statistics, and the structure is frozen at every temperature. Anharmonicity, the long free paths of sound waves, any electrons' heat and a film's interfaces are left out.", "known_error": "It usually reads low, and it failed its check on films. For about 55 bulk oxide glasses at room temperature, it gave a median 0.8 of the measured value, and 0.65 to 1.1 for eight in ten. About a quarter of those were measured as diffusivities, which we multiplied by our own heat capacities. For 19 oxide and nitride films the median was 0.8 too, but that range was 0.5 to 1.6, and it predicted the changes between one laboratory's films no better than assuming none. In–Zn and In–Ga–Zn oxides read 0.45 to 0.75, and no oxide of Hf or Zr could be checked. Other temperatures are nearly unchecked, and the cold values can be much lower still, as Si₃N₄'s was at 100 K.", "at_300_k_w_per_m_k": 0.899, "along_x_y_and_z_at_300_k_w_per_m_k": [0.875, 0.947, 0.876], "by_temperature_w_per_m_k": {"100 K": 0.364, "150 K": 0.551, "200 K": 0.696, "250 K": 0.81, "300 K": 0.899, "400 K": 1.03, "500 K": 1.11, "600 K": 1.17}}, "dielectric_response": {"method": "Perturbation theory in r²SCAN+rVV10 by our DFT code, on a shifted 2×2×2 mesh, with the ions' part from the harmonic modes at Γ. One soft mode can dominate that part in a cell.", "known_error": "These weren't themselves checked against measurements. In 356 oxide cells both constants were a median 2% above those of a method in VASP, whose static constant erred by about 25% against measured oxides. That one was 1.6 to 1.8 times too high for five of nine films with much La or Zr, and only 0.4 to 0.6 of the four highest measured constants, those of Nb₂O₅, SrTa₂O₆, LaLuO₃ and a bismuth borate.", "electronic_dielectric_constant": 2.95, "static_dielectric_constant": 5.63, "mean_born_charges_e": {"B": 2.04, "N": -2.04, "O": -1.74, "Si": 3.24}}, "notes_on_the_results": {"caution": ["In this cell, as last relaxed in r²SCAN+rVV10 by our DFT code, boron has only two neighbours within 2 Å at 1 of 17 sites. The learned potential's fast quench often leaves such atoms, which a real glass needn't have. In r²SCAN+rVV10, cells with them typically have a harmonic mode at 1,800 to 2,100 cm⁻¹, which cells without them lack."]}, "run_times": ["r²SCAN+rVV10 relaxation, perturbation theory with a field and Allen–Feldman sums in our DFT code (98 atoms): 332 s on 16 vCPUs (AMD EPYC)."]}